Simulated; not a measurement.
{"step": "Mo(CO)2* → Mo(CO)* + CO*", "face": "Mo(321)", "about": "Part of a network of reactions for the thermal atomic layer deposition of Mo on itself. The slab was cut from the crystal at rev-vdW-DF2's lattice (a = 3.149 Å), and is 8.2 Å thick, with its lowest 45% of atoms held. It has narrow (110) terraces, between close-packed steps. In rev-vdW-DF2's tests of this slab with Cl, CO and an adatom, a finer k-mesh than the energies' moved an energy of adsorption by up to 0.02 eV (0.9%), a wider cell (where the site was the same) by 0.010 eV (0.5%), and more held layers by 0.007 eV (0.4%), where the percentages are of those energies' mean size.", "method": "Plane-wave PAW DFT in our DFT code. rev-vdW-DF2 made the structures and vibrations, from starts that learned potentials proposed, and r²SCAN+rVV10, optB88-vdW and RPBE are single points on those structures. optB88-vdW is close kin to rev-vdW-DF2, so their agreement shows little, and RPBE has no dispersion, so it binds large fragments too weakly. A star marks what is adsorbed. Each fragment is alone in its cell on a clean face, where a film that grows is crowded and rough. Energies are electronic, with no zero-point energy unless they say so. The slab is Mo66, with its lowest 30 atoms held, in a cell of 1.11 nm² by 22.5 Å, with a dipole correction. Its k-mesh is 2×2 shifted for structures and 3×3 for energies, which are extrapolated from a Gaussian smearing of 0.2 eV. Each energy had a search for lower electronic states. rev-vdW-DF2's also tested for a magnet, and the other methods have spin only where it found one. Wavenumbers are with the slab held still, so by the reduced mass the stretch of a bond to one of its atoms is too low, by up to about half where that atom is much the lighter. Reactants and products are each at their lowest found, and apart, from runs that aren't among those timed here. Atoms count as bonded within 1.22 times the sum of their covalent radii plus 0.1 Å, and hollows of different stacking aren't told apart.", "search": "The learned potential PET-MAD began 18 scans and 40 guesses with the bonds half made, and refined the lowest, which it also tried at 24 other places. Another learned potential climbed from 32 copies of the lowest tops. DFT tried 4 of the lowest paths, and a lower one may exist. Moves between sites and conformers are taken to be faster than the step. One calculator jumped between all these structures, which is the likely cause of any warning on its trajectory's energy.", "known_errors": ["Against 15 barriers of small molecules on Ru, Rh, Ir and NiAl, derived from measurements (three are those of functionals that match molecular beams, one of them RPBE), the mean absolute error was 0.41 eV (46% of the mean size) in rev-vdW-DF2, 0.50 (55%) in r²SCAN+rVV10, 0.35 (39%) in optB88-vdW and 0.16 (18%) in RPBE. On average rev-vdW-DF2 put the 7 from the gas 0.56 eV (77%) too low, the 5 splittings on the surface 0.29 eV (31%) too low and the 3 recombinations 0.28 eV (22%) too high. In rev-vdW-DF2, 29 differences between them of over 0.2 eV (0.87 on average) were 58% off, and 86% had the right sign. So rev-vdW-DF2 missed our pass mark (0.2 eV and 25%, with differences under 50% off and 85% right in sign). RPBE met it. Trends between faces are barely tested. No measured case had a halogen, a precursor or a large ligand, or was on Mo or a silicide.", "In all 26 whole reactions that were checked against tabulated enthalpies (of metal halides, carbonyls and RuO₄), all four methods put the way from the gaseous precursor to the film too far uphill, by a mean 1.6 to 1.9 eV a molecule (47% to 57% of the mean size). Their spread doesn't show this error, and how it's shared among the steps is unknown.", "A random 162 steps were searched again on PET-MAD alone, about three times as hard and from another seed. In rev-vdW-DF2 its top was over 0.1 eV lower (about 14% of a typical barrier) in 24, and that much higher in 11. Only 10 of the lower ones were converged saddles that lead to the products, and those were at most 0.5 eV lower.", "As a test of the program alone, VASP made r²SCAN+rVV10 single points on the same structures for 1099 steps of smaller fragments without spin. Its barriers differed from our DFT code's by a mean 0.004 eV (0.6% of their mean size), and by at most 0.03."], "outcome": "The top is a saddle that was converged on DFT's forces, with a negative curvature along its mode. DFT relaxations from its two sides gave the structures before and after it. Those could stop at 0.05 eV/Å, so either may be a shelf and no true minimum.", "top_above_the_reactants_eV": {"r²SCAN+rVV10": 0.67, "optB88-vdW": 0.62, "RPBE": 0.6}, "reaction_energy_eV": {"rev-vdW-DF2": 0.27, "r²SCAN+rVV10": 0.29, "optB88-vdW": 0.29, "RPBE": 0.34, "range": "0.07 eV, 24% of their mean size (0.02 eV without RPBE)", "signs": "agree"}, "rates": {"about": "By transition-state theory, at kT/h over the highest in free energy of the top and the two sides, with no tunnelling, diffusion or count of equivalent paths. Where two fragments meet, a constant is per site, and is to be multiplied by both coverages. The adsorbate's atoms vibrate harmonically on a rigid slab, with imaginary modes and those under 50 cm⁻¹ raised to that, which understates the entropy of what is loosely bound.", "°C": [200, 300, 400], "forward": {"rev-vdW-DF2_zero_point_change_to_the_top_eV": 0.0, "rev-vdW-DF2_prefactor_over_the_top_at_300_°C_per_s": "4.4e+12", "log10_rate_constant_per_s": {"rev-vdW-DF2": [5.7, 6.9, 7.8], "r²SCAN+rVV10": [5.5, 6.7, 7.6], "optB88-vdW": [6.0, 7.2, 8.0], "RPBE": [6.2, 7.3, 8.1], "range": [0.7, 0.6, 0.5], "range_without_RPBE": [0.5, 0.5, 0.4]}}, "backward": {"rev-vdW-DF2_zero_point_change_to_the_top_eV": 0.02, "rev-vdW-DF2_prefactor_over_the_top_at_300_°C_per_s": "2.0e+12", "log10_rate_constant_per_s": {"rev-vdW-DF2": [8.0, 8.8, 9.3], "r²SCAN+rVV10": [8.1, 8.8, 9.3], "optB88-vdW": [8.6, 9.2, 9.7], "RPBE": [9.3, 9.8, 10.2], "range": [1.3, 1.0, 0.9], "range_without_RPBE": [0.6, 0.4, 0.4]}}}, "in_rev-vdW-DF2": {"apart": {"Mo(CO)2*": "Mo to 6 Mo; C to 2 Mo; C to 4 Mo; O to 3 Mo", "Mo(CO)*": "Mo to 6 Mo; C to 4 Mo; O to 3 Mo", "CO*": "C to 4 Mo; O to 1 Mo"}, "along_the_path": {"before": {"eV_against_the_top_on_the_structures_mesh": -0.21, "parting_Mo1–C4_Å": 2.08, "bonded": "Mo to 6 Mo; C to 4 Mo; O to 3 Mo; C to 2 Mo; O to 1 Mo"}, "top": {"eV_against_the_top_on_the_structures_mesh": 0.0, "parting_Mo1–C4_Å": 2.92, "bonded": "Mo to 6 Mo; C to 4 Mo; O to 3 Mo; C to 2 Mo; O to 1 Mo"}, "after": {"eV_against_the_top_on_the_structures_mesh": -0.01, "parting_Mo1–C4_Å": 3.39, "bonded": "Mo to 6 Mo; C to 4 Mo; O to 3 Mo; C to 2 Mo; O to 1 Mo"}}, "at_the_top": {"bonds_to_the_slab_Å": {"Mo1–Mo(s)": [2.53, 2.6, 2.61, 2.97, 3.01, 3.02], "C2–Mo(s)": [2.15, 2.34, 2.38, 2.38], "O3–Mo(s)": [2.18, 2.27, 2.35], "C4–Mo(s)": [1.99, 2.23], "O5–Mo(s)": [2.29]}, "own_bonds_Å": {"Mo1–C2": 2.1, "C2–O3": 1.41, "C4–O5": 1.22}, "bader_charge_e": -2.0, "bader_charges_e": {"Mo1": 0.34, "C2": -0.42, "O3": -1.08, "C4": 0.27, "O5": -1.12}, "work_function_eV": {"clean": 4.45, "with_it": 4.6}, "d_band_centre_of_the_bonded_atoms_when_clean_eV": -0.2, "largest_move_of_a_slab_atom_Å": 0.17, "wavenumbers_cm-1": "15 127 139 181 194 200 293 308 343 373 393 442 485 827 1549", "structure_Å": "Mo1 0.00 0.00 0.79; C2 -1.62 1.27 0.37; O3 -1.77 2.66 0.52; C4 0.38 -2.80 1.54; O5 1.25 -3.36 2.18; Mo(s) -0.88 0.20 -1.57; Mo(s) 1.14 -1.66 -1.45; Mo(s) 0.09 2.61 -0.61; Mo(s) 2.03 0.75 -0.67; Mo(s) -2.90 -0.43 0.09; Mo(s) -0.91 -2.33 0.09; Mo(s) -2.88 2.10 -1.46; Mo(s) -1.90 4.58 -0.68; Mo(s) 1.14 -4.34 0.11"}}, "doubts": ["Some of these results are doubtful; see the notes after them."], "notes_on_the_results": {"doubts": ["On a rigid slab the saddle has no imaginary mode, so its lowest one is left out of the rates."]}, "run_times": ["a search for a fragment's poses with the learned potential PET-MAD (71 atoms): 719 s on 16 vCPUs (Intel Xeon).", "a search for a step's saddles with the learned potential PET-MAD (71 atoms): 651 s on 16 vCPUs (AMD EPYC).", "rev-vdW-DF2 search for a saddle and its ends in our DFT code, with the learned potential PET-MAD choosing the steps, 2 runs (71 atoms): 377 to 814 s each on 16 vCPUs (AMD EPYC).", "rev-vdW-DF2 relaxation of a slab in our DFT code (66 atoms): 29 s on 16 vCPUs (AMD EPYC).", "rev-vdW-DF2 single point on a slab in our DFT code, with a search for lower electronic states, 3 runs (66 to 71 atoms): 15 to 640 s each on 16 vCPUs (AMD EPYC, Intel Xeon).", "r²SCAN+rVV10 single point on a slab in our DFT code, with a search for lower electronic states, 2 runs (66 to 71 atoms): 109 to 274 s each on 16 vCPUs (AMD EPYC, Intel Xeon).", "optB88-vdW single point on a slab in our DFT code, with a search for lower electronic states, 2 runs (66 to 71 atoms): 31 to 68 s each on 16 vCPUs (AMD EPYC, Intel Xeon).", "RPBE single point on a slab in our DFT code, with a search for lower electronic states, 2 runs (66 to 71 atoms): 29 to 117 s each on 16 vCPUs (AMD EPYC, Intel Xeon).", "searches for saddles and their ends with a learned potential, and not DFT (71 atoms): 56 s on one shared H100.", "rev-vdW-DF2 force constants of an adsorbate by finite differences in our DFT code (71 atoms): 333 s on 16 vCPUs (AMD EPYC)."]}